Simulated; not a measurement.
{"formula": "Ba3ThTe7", "space_group": "Imm2", "property": "Bader charges", "method": {"name": "r²SCAN+rVV10, with Bader's analysis of the density", "program": "our DFT code", "known_error": "In our tests on over 100 crystals, our DFT code's and VASP's mean charges of an element differed by 0.01 e in the median, and by about 0.3 e at most, in perchlorates, where our DFT code's match a calculation with all the electrons."}, "notes": ["Sites are numbered by element in the order of the structure's list, and are given only where an element's atoms differ by 0.05 e or more.", "A Bader charge is not an oxidation state: in a salt it's usually smaller, and in an alloy it also counts how the atoms share the space.", "Our own script averages the atoms' charges, and gives any maximum of the density on a bond between two like atoms of a non-metal or metalloid to those atoms.", "The values leave out spin–orbit coupling."], "caution": "The crystal's structure or ground state is in some doubt; see the notes after the results.", "structure": {"cell": {"a": 6.263, "b": 13.272, "c": 10.156}, "sites": [["Ba", "2a", 0, 0, 0], ["Ba", "4d", 0, 0.2609, 0.2886], ["Th", "2b", 0, 0.5, 0.9027], ["Te", "2a", 0, 0, 0.3457], ["Te", "4c", 0.2785, 0, 0.6935], ["Te", "4d", 0, 0.2639, 0.9449], ["Te", "4d", 0, 0.396, 0.6103]], "relaxed_in": "r²SCAN+rVV10", "starting_structure": "a calculated one, made by putting other elements into a structure from the Materials Project or the Crystallography Open Database and relaxing it with the learned potential PET-OMat"}, "values": {"mean_charges_e": {"Ba": 1.4, "Th": 2.03, "Te": -0.89}, "charges_of_unlike_sites_e": {"Te1": -1.19, "Te2": -0.64, "Te3": -1.23, "Te4": -0.65}, "mean_basin_volumes_Å3": {"Ba": 28.9, "Th": 23.1, "Te": 44.4}}, "ground_state": {"method": "r²SCAN+rVV10", "program": "our DFT code", "energy_above_hull_meV_per_atom": 27, "magnetic_order": "none"}, "notes_on_the_results": {"notes": ["The remaining notes are on the crystal's structure and ground state.", "In r²SCAN+rVV10, a gap as narrow as this crystal's is often half the real one, or less."]}, "run_times": {"this_property": ["Our DFT code, r²SCAN+rVV10 single point with Bader charges (11 atoms, 96 k-points): 91 s on 4 vCPUs (Intel Xeon)."]}}